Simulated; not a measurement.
{"formula": "VTeO4", "space_group": "P2_1/c", "property": "orbital make-up of the electronic states", "method": {"name": "r²SCAN+U+rVV10 (U = 1 eV on V), with Löwdin's projections of the states", "program": "our DFT code", "known_error": "In our tests on eleven compounds of Cr to Ni, VASP's U, which acts on other orbitals than our DFT code's, gave the d states 1 to 9 points more of the valence edge, in one made the lowest empty state another band's, and moved the d states' centre up by up to 0.4 eV and the anion's p down by up to 0.6 in the five where those were compared, while another choice of orbitals often changes a share by 10 to 60% of itself."}, "notes": ["Our DFT code projects the states on free atoms' orbitals, made orthogonal by Löwdin's method, and our own script averages over energy, so counts and shares are approximate.", "A shell's centre is the mean energy of the middle 80% of its filled states, over all its element's atoms, and its marks are the means around their 10% and 90% points. Its count includes its share of the bonds, so a formally empty shell has one too.", "What a shell has below the lowest energy that is counted, as in the 2s bands of N, O and F, is left out, so its count can be short.", "Energies are from the valence-band top, and states are counted down to −12 eV, or −17 for Te 5s. A shell may have gaps between its marks, so its centre is a mean and needn't be a level. Weight in a distant band can pull a mark far out, and the centre too.", "The U lowers the filled states of the shell that it acts on and raises the empty ones, so these figures depend on its size.", "The shares of the highest filled and the lowest empty state are means over any states that are degenerate with them. Those within 0.3 eV can differ, since a flatter band nearby can outweigh that state.", "The rest of the states lies in shells that aren't named, such as most elements' outer s, or in no orbital, as between the atoms. Most metals' empty p shells aren't projected on, so their neighbours' counts and shares take in part of that weight.", "These states are calculated without spin–orbit coupling, which would split Te 5p.", "The remaining notes are on the crystal's structure and ground state.", "A real form can lie above another if it is made at high pressure or temperature. DFT can also misrank two forms, as r²SCAN puts rutile above anatase, and hcp Co above bcc.", "r²SCAN+U+rVV10 can choose the wrong magnetic order, or give one to a crystal that really has none.", "A U can give moments to a compound with one d electron that really has none, as it does the metal SrVO₃, and VO₂, whose ions really pair."], "caution": "The crystal's structure or ground state is in some doubt; see the notes after the results.", "values": {"filled_shells": {"V 3d": {"electrons_per_atom": 3.0, "centre_eV": -3.43, "lower_mark_eV": -6.2, "upper_mark_eV": -0.2}, "Te 5s": {"electrons_per_atom": 1.4, "centre_eV": -9.43, "lower_mark_eV": -11.9, "upper_mark_eV": -2.3}, "Te 5p": {"electrons_per_atom": 1.8, "centre_eV": -5.59, "lower_mark_eV": -7.5, "upper_mark_eV": -2.3}, "O 2p": {"electrons_per_atom": 4.9, "centre_eV": -4.09, "lower_mark_eV": -6.9, "upper_mark_eV": -2.2}}, "shares_within_0.3_eV_of_the_valence_band_top_percent": {"V 3d": 72, "O 2p": 22, "Te 5p": 4, "the rest": 2}, "shares_within_0.3_eV_of_the_conduction_band_bottom_percent": {"V 3d": 65, "O 2p": 20, "Te 5p": 9, "the rest": 6}, "shares_of_the_highest_filled_state_percent": {"V 3d": 69, "O 2p": 25, "Te 5p": 4, "the rest": 2}, "shares_of_the_lowest_empty_state_percent": {"V 3d": 56, "Te 5p": 20, "O 2p": 13, "the rest": 11}, "other_spins_edge_below_the_valence_band_top_eV": 1.64, "other_spins_edge_above_the_conduction_band_bottom_eV": 0.31, "top_and_bottom_have_opposite_spins": false}, "structure": {"cell": {"a": 4.27, "b": 13.406, "c": 5.423, "beta": 91.14}, "sites": [["V", "4e", 0.1684, 0.1597, 0.1642], ["Te", "4e", 0.4538, 0.6096, 0.8558], ["O", "4e", 0.2118, 0.6638, 0.3266], ["O", "4e", 0.2465, 0.0797, 0.8762], ["O", "4e", 0.2939, 0.2223, 0.4835], ["O", "4e", 0.3169, 0.0466, 0.3704]], "relaxed_in": "r²SCAN+U+rVV10 (U = 1 eV on V)", "starting_structure": "a measured one from the Crystallography Open Database"}, "ground_state": {"method": "r²SCAN+U+rVV10", "program": "our DFT code", "energy_above_hull_meV_per_atom": 15, "magnetic_order": "ferromagnetic", "kind_of_order_is_decided_in_this_method": false}, "notes_on_the_results": {"notes": ["The remaining notes are on the crystal's structure and ground state.", "The crystal lies 15 meV per atom above another structure of this formula, one from the Materials Project in space group P2_1/c too but with its atoms arranged differently.", "The magnetic order is undecided, since the lowest states are too close to rank with confidence.", "The gap depends on the order: in r²SCAN+U+rVV10 and on the same k-points, another state, with opposed spins and no net moment, has a gap that is 0.13 eV wider.", "The electrons with a U may settle in several states, and this is the lowest that a search found in this cell."]}, "run_times": {"this_property": ["Our DFT code, r²SCAN+U+rVV10 single point with density of states (24 atoms, 90 k-points, 650-point k-mesh for the density of states, spin-polarised): 2.9 min on 16 vCPUs (Intel Xeon)."]}}